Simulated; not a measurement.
{"formula": "TlBaUSe4", "space_group": "I4mm", "property": "refractive index and optical absorption", "method": {"name": "r²SCAN+rVV10 by independent particles, moved to HSE06's gap, without excitons, local fields, phonons or spin–orbit coupling", "program": "dft", "known_error": "We have no test on magnets, and in our tests on 54 other crystals with direct gaps over 1.2 eV, it missed the refractive index measured below the gap by 3% on average."}, "notes": ["In a magnet one shift for all transitions is crude, and those within an ion's own shell, which colour many such crystals, are missing. With Tl and uranium, spin–orbit coupling could lower the edge by anything from almost nothing to about 1.2 eV, and no value from this spectrum is corrected for that. If p, d or f levels of Tl and uranium form a band edge, spin–orbit coupling mixes them, which can brighten a weak or forbidden transition, though not one that parity forbids, and can shrink the spread between polarisations. r²SCAN+rVV10 misplaces the f levels of uranium, so the transitions from or to them are unreliable.", "Spin–orbit coupling, which is left out, splits a partly filled f shell, and may change the gap and this spectrum markedly.", "The onsets share the error of HSE06's gap. We have no test on such magnets, and in our tests on four magnetic dioxides of actinides HSE06 missed the measured gap by 0.3 eV on average.", "The remaining notes are on the crystal's structure and ground state.", "A partly filled 5f shell has several states in r²SCAN, and a calculation can end in one that is up to 0.1 eV per atom above the lowest, with another gap and another ranking of the magnetic orders.", "The ground state's moments on uranium are the spins alone, without the orbital moments that spin–orbit coupling brings. The real moments on uranium, and their order, may be quite different, or they may vanish.", "r²SCAN puts the filled 5f levels of uranium too high and the empty ones too low, so the real gap may be much wider than r²SCAN's.", "With spin–orbit coupling a gap in r²SCAN+rVV10 is usually too narrow, so it needn't be nearer the real one than the gap without.", "r²SCAN+rVV10 can choose the wrong magnetic order, or give one to a crystal that really has none."], "values": {"refractive_index_at_long_wavelengths": 2.7, "electronic_permittivity": 7.27, "refractive_index_at_589_nm": 3.75, "refractive_index_at_589_nm_by_polarisation": {"across c": 3.94, "along c": 3.33}, "birefringence_at_long_wavelengths": 0.117, "birefringence_at_589_nm": 0.612, "abbe_number": null, "onset_of_direct_absorption_at_1_per_μm_eV": 1.71, "onset_above_band_gap_eV": 0.18, "onset_of_direct_absorption_at_10_per_μm_eV": 2.11, "direct_absorption_at_589_nm_per_μm": 10, "efficiency_of_an_ideal_solar_cell_0.5_μm_thick_by_direct_absorption_percent": 24.3}, "structure": {"cell": {"a": 5.396, "c": 16.208}, "sites": [["Tl", "2a", 0, 0, 0], ["Ba", "2a", 0, 0, 0.2832], ["U", "2a", 0, 0, 0.6422], ["Se", "2a", 0, 0, 0.4791], ["Se", "2a", 0, 0, 0.8098], ["Se", "4b", 0, 0.5, 0.1497]], "relaxed_in": "r²SCAN+rVV10", "starting_structure": "a calculated one from the Alexandria database"}, "ground_state": {"method": "r²SCAN+rVV10", "program": "dft", "energy_above_hull_meV_per_atom": 85, "magnetic_order": "antiferromagnetic"}, "notes_on_the_results": {"notes": ["Every transition is moved up by 0.66 eV, which makes the least direct gap 1.62 eV, as in HSE06. The band gap in HSE06 is 1.53 eV, and without phonons nothing is absorbed between the two.", "The transition across r²SCAN+rVV10's least direct gap is weak: its Kane energy 2|p|²/m is 0.06 eV, as a mean over polarisations (0.00 across c and 0.19 along c). The first transition at that point whose mean Kane energy is 1 eV or more lies 0.49 eV higher.", "Some polarisation reaches 1 per μm at 1.65 eV, and at 1.95 eV all of them do, a spread of 0.30 eV. By axis, it is first reached at 1.94 eV across c and 1.65 eV along c.", "Up to 9 eV, the mean ε₂, smoothed by 0.1 eV, has peaks of 6.6 at 2.3 eV, 6.6 at 4.1 eV and 11 at 4.9 eV.", "Light of 589 nm lies above the direct gap, so the index there is the real part of a complex one, which we haven't tested and which can change fast with the wavelength. The mean index doesn't rise from 656 nm to 486, where it is 3.22 and 2.68, so it has no Abbe number.", "Sunlight (AM1.5G) offers 28.1 mA/cm² above the band gap of 1.53 eV, of which a film 500 nm thick on a mirror, with no reflection at its front, absorbs 21.6 by direct transitions. With only the radiative loss of a perfect absorber with that gap, a film's efficiency would be 24.3%."]}, "run_times": {"this_property": ["HSE06 single point with band energies (14 atoms, 3×3×3 k-mesh, bands at 7 k-points, spin-polarised): 17 min on 16 vCPUs (Intel Xeon).", "HSE06 single point with band energies (14 atoms, 3×3×3 k-mesh, bands at 7 k-points, spin-polarised): 11 min on 32 vCPUs (Intel Xeon).", "PBEsol+U single point, 2 runs (14 atoms, 6 k-points, spin-polarised): 35 to 40 s each on 4 vCPUs (Intel Xeon).", "PBEsol+U search for the lowest filling of the orbitals (14 atoms, 6 k-points, spin-polarised, light settings): 27 s on 4 vCPUs (Intel Xeon).", "r²SCAN+rVV10 single point with independent-particle optics, 2 runs (14 atoms, 128 k-points, spin-polarised): 88 s (1 k-point for the optics, 58 empty bands) and 35 min (115 empty bands, k·p interpolation between the k-points) on 16 vCPUs (Intel Xeon).", "Together these used 20 vCPU-hours."]}}